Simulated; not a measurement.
{"formula": "CrCoAs2", "space_group": "P-3m1", "property": "relaxed structure and formation energy", "method": {"name": "r²SCAN", "program": "dft", "known_error": "On magnetic metals in our tests, it missed measured formation enthalpies by 0.08 eV per atom and volumes by 2% on average. Its competing phases and elements may have used any of our builds. Put on one zero, their energies agreed within 0.13 meV per atom in nine of ten, but about one magnetic run in fifty ended in another state."}, "notes": ["The hull is built from a list of measured and predicted phases of these elements, in the same method. Most of those were relaxed by a learned potential and then loosely by DFT, which in a few left the potential's cell as it was.", "In our tests the cohesive energies of 22 transition metals missed by 0.4 eV per atom on average, and a compound carries its elements' errors in proportion.", "The states at the Fermi level are averaged over about 0.1 eV.", "r²SCAN puts the magnetic metals Cr, Fe and Co too low in energy beside many of their compounds, so one that has been made can seem unstable, most of all where that element is among its competing phases. In our tests, the formation energies of CoSb, Co₂P, Zr₂Co, HfCo₂, FeGe, FeSi and Cr₃Si lay about 0.1 to 0.2 eV per atom above measured ones, but those of Pt's alloys with Cr or Fe (CrPt₃, FePt, FePt₃ and Fe₃Pt) lay about as far below.", "r²SCAN can give a metal moments that are too large, or that the real one lacks, and can choose the wrong order."], "values": {"formation_energy_eV_per_atom": -0.292, "energy_above_hull_meV_per_atom": 14, "cohesive_energy_eV_per_atom": 3.78, "band_gap_eV": 0.0, "states_at_fermi_level_per_eV_per_atom": 0.39, "unenhanced_sommerfeld_coefficient_mJ_per_K2_per_mol_of_atoms": 0.92, "density_g_per_cm3": 7.18, "volume_Å3_per_atom": 15.07, "magnetic_order": "ferromagnetic", "kind_of_order_is_decided_in_this_method": true, "net_moment_μB_per_formula_unit": 3.3, "dimensions_of_bonding": 3, "is_polar": false, "nearest_neighbours_Å": {"Co–As": 2.41, "Cr–As": 2.56}, "neighbours": {"Cr": "6 As at 2.56 Å and 2 Co at 2.61 Å [CrAs₆ octahedron]", "Co": "6 As at 2.41 Å and 2 Cr at 2.61 Å [CoAs₆ octahedron, angles 81 to 99°]", "As": "3 Co at 2.41 Å and 3 Cr at 2.56 Å"}, "shortest_distances_of_other_pairs_Å": {"Cr–Cr": 3.65, "Co–Co": 3.65}, "lowest_mixture_of_other_formulas": [{"formula": "CrAs", "space_group": "P6_3/mmc", "share_of_atoms": 0.5, "formation_energy_eV_per_atom": -0.404, "structure_is_from": "the Materials Project"}, {"formula": "CoAs2", "space_group": "P2_1/c", "share_of_atoms": 0.375, "formation_energy_eV_per_atom": -0.277, "structure_is_from": "the Materials Project"}, {"formula": "Co", "share_of_atoms": 0.125}], "energy_above_that_mixture_meV_per_atom": 14}, "structure": {"cell": {"a": 3.652, "c": 5.22}, "sites": [["Cr", "1a", 0, 0, 0], ["Co", "1b", 0, 0, 0.5], ["As", "2d", "1/3", "2/3", 0.2765]], "relaxed_in": "r²SCAN", "before_relaxation": {"source": "a calculated one from the Open Quantum Materials Database", "space_group": "P2_1/m", "cell": {"a": 5.462, "b": 3.331, "c": 6.084, "beta": 90.64}, "sites": [["Cr", "2e", 0.0048, 0.25, 0.1918], ["Co", "2e", 0.5064, 0.25, 0.2938], ["As", "2e", 0.2023, 0.25, 0.5708], ["As", "2e", 0.6938, 0.25, 0.9188]]}}, "notes_on_the_results": {"notes": ["DFT reaches this structure both by itself and after a learned potential has taken the relaxation's first steps. No distortion of lower symmetry was looked for, except any that an order of spins or orbitals brings, so the crystal may be unstable against one.", "The crystal's relaxation began in space group P2_1/m with 8 atoms in the primitive cell, and ended within 0.03 Å of the higher symmetry of space group P-3m1.", "Through its 6 As, Cr shares faces with 2 Co, edges with 6 Cr, and corners with 12 Co. Through its 6 As, Co shares faces with 2 Cr, edges with 6 Co, and corners with 12 Cr.", "The formation energy is relative to antiferromagnetic bcc Cr, ferromagnetic fcc Co (lower in r²SCAN than its usual form) and black As (not its usual form).", "Another structure of this formula, one from OQMD in space group Pmn2_1, lies 57 meV per atom above the crystal."]}, "run_times": {"relaxation_and_ground_state": ["The learned potential PET-OMat, first guess at the structure, which DFT may not use (8 atoms): 7 s on 4 vCPUs (AMD EPYC).", "r²SCAN single point, 14 runs (8 atoms): from 12 s (280 k-points, light settings) to 57 s (288 k-points, spin-polarised, light settings) on 4 vCPUs (Intel Xeon), summing to 7.5 min.", "r²SCAN single point, 18 runs (spin-polarised): from 17 s (16 atoms, 144 k-points, light settings) to 72 s (16 atoms, 360 k-points) on 16 vCPUs (Intel Xeon), summing to 7.4 min.", "r²SCAN relaxation, 14 runs (spin-polarised): from 11 s (8 atoms, 120 k-points, 2 steps) to 96 s (16 atoms, 180 k-points, 5 steps) on 16 vCPUs (Intel Xeon), summing to 11 min.", "r²SCAN single point, with its SCF unconverged (8 atoms, 288 k-points, spin-polarised, light settings): 12 min on 4 vCPUs (Intel Xeon).", "r²SCAN single point (8 atoms, 288 k-points, spin-polarised, light settings): 2.1 min on 16 vCPUs (Intel Xeon).", "r²SCAN single point with band energies (4 atoms, 3,456 k-points, bands at 927 k-points, spin-polarised): 32 s on 16 vCPUs (Intel Xeon).", "Together these used 6.9 vCPU-hours."]}}